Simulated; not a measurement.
{"material": "amorphous Ga₁₇Se₈₃", "nominal_atomic_percent": {"Ga": 17.0, "Se": 83.0}, "how_its_cells_were_made": "A learned potential (a NEP) cooled 6 melts of about 100 atoms (starting temperature 1200 K) at 0.7 K/ps, under 0.3 GPa, and another, PET-MAD, annealed them. VASP, in r²SCAN+rVV10 without spin, then relaxed each glass's atoms and volume at 0 K. The melts were cooled under a load, which was chosen to bring six trial glasses near their measured densities. So fast a quench leaves more disorder than a real glass has, and the composition may really crystallise or unmix.", "cell": "Number 1 of 6. One cell's values scatter about the glass's.", "atoms_in_the_cell": {"Ga": 18, "Se": 86}, "structure": {"method": "A learned potential's quench, last relaxed in r²SCAN+rVV10 by our DFT code.", "cubic_cell_side_angstrom": 14.502, "positions_angstrom": {"Ga": [[12.53, 1.66, 6.24], [11.44, 10.69, 6.91], [10.4, 13.82, 6.28], [0.23, 4.57, 6.39], [8.19, 3.16, 12.43], [8.68, 2.98, 1.68], [10.75, 5.21, 13.52], [0.36, 9.27, 5.99], [14.2, 12.62, 5.23], [6.48, 1.26, 13.95], [10.31, 7.3, 1.87], [8.75, 9.8, 4.13], [12.47, 9.81, 3.44], [9.58, 10.78, 0.84], [1.5, 10.23, 2.68], [8.88, 1.91, 5.23], [9.12, 14.44, 2.71], [7.07, 5.65, 0.65]], "Se": [[7.1, 1.09, 1.77], [11.09, 4.94, 5.44], [2.07, 5.13, 12.76], [1.34, 2.48, 6.64], [11.34, 4.91, 7.75], [6.67, 10.3, 13.49], [1.16, 7.65, 7.78], [13.38, 12.33, 14.34], [5.96, 7.77, 1.0], [10.07, 13.33, 0.83], [2.66, 8.83, 13.17], [13.74, 3.71, 10.8], [7.74, 10.94, 2.28], [1.74, 4.99, 3.19], [7.07, 7.34, 11.3], [4.12, 0.06, 11.67], [12.09, 5.71, 2.12], [12.1, 11.78, 12.3], [11.52, 9.37, 1.2], [10.94, 8.54, 7.74], [5.11, 11.1, 8.23], [2.37, 9.96, 4.89], [8.97, 10.76, 13.0], [9.98, 2.97, 14.11], [13.54, 5.84, 8.05], [13.01, 3.64, 4.86], [2.72, 2.03, 14.28], [7.97, 7.81, 9.21], [5.37, 0.88, 8.08], [5.85, 9.4, 11.52], [0.43, 8.92, 13.99], [1.54, 2.8, 10.44], [3.88, 4.09, 2.93], [10.29, 1.66, 7.21], [2.88, 11.49, 1.13], [3.45, 6.73, 13.87], [14.3, 9.8, 10.68], [8.33, 13.93, 4.93], [13.83, 11.17, 7.13], [4.48, 7.09, 8.45], [6.16, 3.87, 13.62], [1.17, 3.88, 0.02], [13.18, 1.93, 12.11], [4.4, 7.27, 2.71], [1.98, 13.52, 11.59], [2.67, 4.06, 8.92], [12.24, 0.44, 10.42], [9.21, 7.5, 3.93], [13.3, 8.0, 4.72], [14.23, 1.27, 7.85], [10.32, 2.03, 3.21], [1.99, 13.17, 9.29], [7.58, 10.05, 6.2], [8.68, 4.65, 10.64], [10.87, 13.67, 11.78], [3.32, 1.78, 2.83], [1.91, 5.91, 5.37], [4.6, 14.26, 13.94], [6.95, 3.27, 5.54], [1.63, 13.81, 5.97], [7.61, 0.92, 11.93], [10.77, 11.1, 4.6], [3.49, 13.09, 4.7], [1.39, 8.21, 10.08], [12.32, 14.23, 0.55], [1.14, 0.27, 0.1], [12.88, 5.73, 14.41], [0.62, 8.22, 1.69], [6.52, 2.88, 7.84], [6.63, 6.43, 7.81], [2.16, 13.58, 1.95], [12.34, 14.21, 4.8], [10.44, 12.46, 8.15], [4.6, 0.66, 4.53], [3.03, 11.03, 9.24], [7.27, 13.93, 8.34], [10.9, 5.25, 11.13], [5.53, 7.28, 4.75], [5.45, 9.58, 5.36], [14.01, 11.65, 3.03], [4.06, 5.65, 10.25], [10.72, 9.3, 9.97], [9.1, 6.84, 14.26], [12.47, 8.35, 11.17], [7.62, 4.75, 2.75], [6.54, 12.26, 9.75]]}}, "density": {"method": "The volume that VASP's r²SCAN+rVV10 gave after the learned potential's quench.", "known_error": "It was about 4% under the measured density in 32 chalcogenide glasses and films.", "g_per_cm3": 4.38}, "thermal_conductivity": {"method": "Calculated by the harmonic theory of Allen and Feldman, in r²SCAN+rVV10 without spin, by our plane-wave PAW DFT code. That relaxed the cell's atoms again at its volume, to 0.003 eV/Å, and found its force constants by perturbation theory, at 420 eV and Γ. They were interpolated to 4×4×4 wavevectors. The long-ranged forces of the Born charges are left out in this cell, where the filled and empty levels at that k-point, which may be a defect's, lie within 0.5 eV, and the levels there are smeared by 0.05 eV. A mode's diffusivity sums its couplings to the others by the heat flux, and we gave that sum's delta function a Gaussian's standard deviation of 0.35 meV, which is four spacings of the lower half of the modes. The modes have Bose–Einstein statistics, and the structure is frozen at every temperature. Anharmonicity, the long free paths of sound waves, any electrons' heat and a film's interfaces are left out.", "known_error": "It usually reads low, and it failed its check on changes. For about 35 chalcogenide glasses and films at room temperature, it gave a median of about 0.75 of the measured value, and 0.6 to 1.15 for eight in ten. Most bulk selenides read about 0.7, as did Ge₂Sb₂Te₅, the best-measured film, while one laboratory's films and two Te-rich glasses mostly read high. It followed the changes among bulk Ge–Ga–Se glasses, but among like tellurides it did worse than assuming none. Other temperatures are unchecked, and many such glasses soften or crystallise below 600 K.", "at_300_k_w_per_m_k": 0.142, "along_x_y_and_z_at_300_k_w_per_m_k": [0.131, 0.163, 0.131], "by_temperature_w_per_m_k": {"100 K": 0.129, "150 K": 0.136, "200 K": 0.139, "250 K": 0.141, "300 K": 0.142, "400 K": 0.143, "500 K": 0.143, "600 K": 0.143}}, "run_times": ["r²SCAN+rVV10 relaxation, perturbation theory and Allen–Feldman sums in our DFT code (104 atoms): 3,856 s on 16 vCPUs (AMD EPYC)."]}